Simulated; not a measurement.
{"formula": "VOF", "space_group": "P2_1/c", "property": "Bader charges", "method": {"name": "r²SCAN+U (U = 1 eV on V), with Bader's analysis of the density", "program": "our DFT code", "known_error": "In our tests on over 100 crystals, our DFT code's and VASP's mean charges of an element differed by 0.01 e in the median, and by about 0.3 e at most, in perchlorates, where our DFT code's match a calculation with all the electrons."}, "notes": ["A Bader charge is not an oxidation state: in a salt it's usually smaller, and in an alloy it also counts how the atoms share the space.", "Our own script averages the atoms' charges, and gives any maximum of the density on a bond between two like atoms of a non-metal or metalloid to those atoms.", "The remaining notes are on the crystal's structure and ground state.", "In our tests on oxides, the gap in r²SCAN with a U missed measured ones by 0.5 eV on average, and was about as often too wide as too narrow.", "r²SCAN+U can choose the wrong magnetic order, or give one to a crystal that really has none."], "structure": {"cell": {"a": 5.058, "b": 4.881, "c": 5.046, "beta": 101.95}, "sites": [["V", "4e", 0.1953, 0.0327, 0.2941], ["O", "4e", 0.0439, 0.7472, 0.5097], ["F", "4e", 0.4524, 0.2015, 0.6342]], "relaxed_in": "r²SCAN+U (U = 1 eV on V)", "starting_structure": "a calculated one from the Alexandria database"}, "values": {"mean_charges_e": {"V": 2.0, "O": -1.23, "F": -0.78}, "mean_basin_volumes_Å3": {"V": 8.0, "O": 11.0, "F": 11.5}}, "ground_state": {"method": "r²SCAN+U", "program": "our DFT code", "energy_above_hull_meV_per_atom": 15, "magnetic_order": "antiferromagnetic"}, "notes_on_the_results": {"notes": ["The remaining notes are on the crystal's structure and ground state.", "The crystal lies 15 meV per atom above another structure of this formula, one from our own calculations in space group Pmn2_1."]}, "run_times": {"this_property": ["Our DFT code, r²SCAN+U single point with Bader charges (12 atoms, 288 k-points, spin-polarised): 56 s on 16 vCPUs (Intel Xeon)."]}}